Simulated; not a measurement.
{"subject": "Diffusion of one B adatom on fcc Co(111)", "series": ["Adatoms on fcc Co(111), in which the adatom changes", "B adatoms on metals' close-packed faces, in which the substrate's metal changes"], "substrate": "The cell has Co₆₄ and one adatom, in 10.06 × 10.06 Å at 60°, and is 21.9 Å high. It was cut from the fcc crystal (a = 3.557 Å in RPBE), with close-packed rows along x, and its lowest 32 atoms are held. In RPBE the slab's moments of over 0.3 μB are all parallel. The clean slab was relaxed in each semilocal method, also from one random shake, which found nothing lower by over 0.02 eV. No other reconstruction was tried, whatever the real face does.", "method": {"RPBE": "Plane-wave PAW in the DFT code, with a cutoff of 420 eV (the middle of a smooth one), 3 × 3 k-points centred on Γ, Gaussian smearing of 0.15 eV extrapolated to zero, and a dipole correction. Spin is collinear, with a free moment. Each site and saddle is converged to 0.03 eV/Å on DFT's own forces, and each saddle's DFT curvature along its path is negative or nearly zero, unless a doubt says otherwise. Forces had an SCF tolerance of 1e-6 eV an atom, which is looser than the default. Each energy had the default, and the program's search for lower electronic states. In a magnetic slab that search keeps the order of the slab's moments.", "r²SCAN+rVV10": "Converged in the same way at its own lattice constant (-1.5%), with a cutoff of 510 eV. RPBE's points didn't give its barriers, so it had a search of its own, from those paths.", "search": "The learned potential PET-OMat-S v1.0.0, corrected to this case's 11 RPBE points, proposed the structures. From 6 unlike places it found 2 sites and traced 2 paths between sites. Exchange with the surface's atoms isn't covered. Every energy here is DFT's, but which sites a saddle joins, and the stability of each point in other directions, rest on that corrected potential.", "left_out": "The energies have no zero-point or thermal part, and no spin–orbit coupling. The cell is neutral, and the surface has no defects but those named."}, "known_errors": ["Against 87 measured barriers on flat faces, mostly of metals, r²SCAN+rVV10's median error is 26% (0.08 eV), more often too high than too low, which misses our mark of 20%. Between cases that share an adatom or a substrate and differ by over 0.1 eV, it has the right order in 169 of 186 pairs, with a mean error of 47% of the mean difference. The measurements have errors too, and those of different laboratories sometimes differ severalfold. On the 67 that all three have, the median errors are 25% in r²SCAN+rVV10, 26% in PBEsol and 19% in RPBE.", "Against 26 measured adsorption energies of metal atoms, nearly all on metals, r²SCAN+rVV10's median error is 26% (0.53 eV; always guessing the measured median gives 15%), and it binds too strongly in 21. That misses our mark of 10%.", "A harder search from other starts, begun on another potential, was made for 24 random cases of this sort. It changed none of 31 barriers by over 0.03 eV, and 2 more had a value in only one of the searches. Rearranged structures are only met by chance, and it met one over 0.1 eV below the usual search's lowest in 1 of those cases. In one its lowest site was 1.6 eV (20%) higher.", "In 15 random cases on flat metals, two more layers with a finer k-mesh and more vacuum changed barriers by a mean of 0.01 eV (2% of their mean size) and at most 0.03 eV, and adsorption energies by a mean of 0.04 eV (1% or less of their mean size) and at most 0.14 eV. In 1 case the larger cell gave no barrier. In one more the two cells' lowest sites were unlike structures, 2.8 eV apart.", "In 11 random cases on flat metals, a wider cell changed barriers by a mean of 0.01 eV (3% of their mean size) and at most 0.07 eV, and adsorption energies by a mean of 0.04 eV (1% of their mean size) and at most 0.11 eV. In one more the two cells' lowest sites were unlike structures, 1.1 eV apart."], "meanings": "An adsorption energy is from the clean slab and the free atom, and is negative where the atom binds. A barrier for hopping is the highest saddle on the lowest route that was found from the adatom's lowest site to a copy of it, less that site's energy. A structure counts as rearranged, and not as a site, if an atom of the slab has left its place, or if the adatom lies over 2 Å below where it would touch the slab from above (by covalent radii).", "energies_eV": {"barrier for hopping, in the easiest direction": {"RPBE": 0.114, "r²SCAN+rVV10": 0.176}, "adsorption energy": {"RPBE": -5.089, "r²SCAN+rVV10": -5.632}}, "rates_per_second": {"about": "At 25, 100, 250 and 400 °C, for crossing one copy of that saddle from the site that its barrier counts from, by transition-state theory with no tunnelling or recrossing. Every method takes RPBE's prefactors, which treat the adatom alone, on a held slab, as a quantum harmonic oscillator. The prefactors haven't been checked against measurements, and an error of 0.1 eV in a barrier changes a rate 49-fold at 25 °C and 5.6-fold at 400 °C.", "hopping, in the easiest direction": {"prefactor": "9.1e12, 9.0e12, 8.8e12, 8.8e12 (from vibrations of 11.3, 11.4 and 16.2 THz at the site, and 14.9 and 16.0 THz across the saddle)", "RPBE": "1.1e11, 2.6e11, 7.1e11, 1.2e12", "r²SCAN+rVV10": "9.7e9, 3.8e10, 1.8e11, 4.2e11"}}, "routes_in_RPBE": {"barrier for hopping, in the easiest direction": "Routes of this height span the whole plane. On the corrected potential one of them has 2 moves, of 1.5 and 1.5 Å, and advances by (2.5, 0.0) Å."}, "sites_and_saddles_in_RPBE": {"lowest site": {"place": "an hcp hollow (above an atom of the second layer)", "nearest_neighbours_A": "3 Co at 1.89", "height_over_the_clean_slab's_outermost_atom_A": 1.15, "most_displaced_atom_of_the_slab": "Co, by 0.09 Å", "adatom's_Bader_charge_e": -0.13, "adatom's_Hirshfeld_moment_muB_along_the_top_layer's": -0.16, "change_in_the_work_function_eV": 0.07, "atoms_around_the_adatom_A": "B 0.00 0.00 0.00; Co 1.33 0.77 -1.10; Co -1.33 0.77 -1.10; Co 0.00 -1.54 -1.10; Co 0.00 0.00 -3.09; Co 0.00 2.90 -1.13; Co 2.51 -1.45 -1.13; Co -2.52 -1.45 -1.13; Co 1.25 2.19 -3.13; Co 2.52 -0.01 -3.13; Co 1.27 -2.18 -3.13; Co -1.26 2.19 -3.13; Co -2.52 -0.01 -3.13; Co -1.27 -2.18 -3.13; Co 2.52 2.91 -1.16; Co 3.78 0.73 -1.16; Co -2.52 2.91 -1.16; Co -3.78 0.73 -1.16; Co 1.26 -3.64 -1.16; Co -1.26 -3.64 -1.16"}, "saddle of the hop": {"energy_over_the_lowest_site_eV": 0.114, "place": "0.4 Å from an fcc hollow (above no atom of the second layer)", "nearest_neighbours_A": "1 Co at 1.85, 1 Co at 1.86, 1 Co at 2.05", "height_over_the_clean_slab's_outermost_atom_A": 1.17, "most_displaced_atom_of_the_slab": "Co, by 0.15 Å", "adatom's_Bader_charge_e": -0.15, "adatom's_Hirshfeld_moment_muB_along_the_top_layer's": -0.15, "change_in_the_work_function_eV": 0.06, "adatom's_rough_share_of_the_motion_along_the_path": 0.76, "atoms_around_the_adatom_A": "B 0.00 0.00 0.00; Co 0.38 1.40 -1.15; Co -1.02 -1.03 -1.15; Co 1.51 -0.87 -1.07; Co -2.14 1.24 -1.10; Co -0.94 0.54 -3.13; Co 2.85 1.28 -1.16; Co 0.32 -3.11 -1.16; Co 1.58 0.55 -3.14; Co 0.31 -1.64 -3.14; Co -0.95 3.47 -1.18; Co -3.48 -0.91 -1.18; Co 1.58 3.48 -1.19; Co -2.22 -3.11 -1.19"}, "other site 1": {"energy_over_the_lowest_site_eV": 0.081, "place": "an fcc hollow (above no atom of the second layer)", "nearest_neighbours_A": "3 Co at 1.90", "height_over_the_clean_slab's_outermost_atom_A": 1.23, "most_displaced_atom_of_the_slab": "Co, by 0.08 Å", "adatom's_Bader_charge_e": -0.16, "adatom's_Hirshfeld_moment_muB_along_the_top_layer's": -0.14, "change_in_the_work_function_eV": 0.07, "atoms_around_the_adatom_A": "B 0.00 0.00 0.00; Co 0.00 1.50 -1.17; Co -1.30 -0.75 -1.17; Co 1.30 -0.75 -1.17; Co -2.52 1.45 -1.21; Co 2.52 1.45 -1.21; Co 0.00 -2.91 -1.21; Co -1.26 0.73 -3.19; Co 1.26 0.73 -3.19; Co 0.00 -1.45 -3.19; Co -1.26 3.63 -1.24; Co -3.78 -0.73 -1.24; Co 1.26 3.63 -1.24; Co -2.52 -2.91 -1.24; Co 3.78 -0.73 -1.24; Co 2.52 -2.91 -1.24"}}, "in_the_other_searches": {"r²SCAN+rVV10": {"lowest site": {"place": "an fcc hollow (above no atom of the second layer)", "nearest_neighbours_A": "3 Co at 1.90", "size_of_the_adatom's_moment_muB": 0.18}, "saddle of the easiest hop": {"place": "0.2 Å from an hcp hollow (above an atom of the second layer)", "nearest_neighbours_A": "2 Co at 1.86, 1 Co at 1.95", "size_of_the_adatom's_moment_muB": 0.22}}}, "clean_surface": {"work_function_eV": {"RPBE": 4.82, "r²SCAN+rVV10": 5.2}, "top_layer's_d_band_centre_from_the_Fermi_level_eV": {"RPBE": {"Co": -1.34}}, "largest_Hirshfeld_moment_of_an_atom_muB": {"RPBE": 1.76, "r²SCAN+rVV10": 1.86}}, "free_atom": {"moment_muB": {"RPBE": 1.0, "r²SCAN+rVV10": 1.0}}, "run_times": ["r²SCAN+rVV10 relaxation of a bulk metal in the DFT code (1 atoms): 13 s on 8 vCPUs (AMD EPYC).", "r²SCAN+rVV10 relaxation of a clean slab (64 atoms): 470 s on 16 vCPUs (AMD EPYC).", "RPBE relaxation of a bulk metal in the DFT code (1 atoms): 6 s on 8 vCPUs (AMD EPYC).", "RPBE relaxation of a clean slab, 2 runs (64 atoms): 52 to 285 s each on 16 vCPUs (Intel Xeon).", "search for sites and paths on the learned potential PET-OMat-S v1.0.0 (65 atoms): 62 s on 8 vCPUs (AMD EPYC).", "RPBE single points that steer the search in the DFT code, 3 runs (65 atoms): 14 to 18 s each on one H100.", "search for sites and paths on the learned potential PET-OMat-S v1.0.0, corrected to the DFT points so far, 3 runs (65 atoms): 59 to 82 s each on 8 vCPUs (Intel Xeon).", "RPBE points that settle a minimum, and its search for lower states, in the DFT code, 2 runs (65 atoms): 33 to 35 s each on one H100.", "RPBE points that settle a saddle, and its search for lower states, in the DFT code (65 atoms): 27 s on one H100.", "RPBE single point of a clean slab, with the search for lower states, in the DFT code (64 atoms): 154 s on 16 vCPUs (AMD EPYC).", "RPBE states of a free atom in the DFT code (1 atoms): 189 s on 8 vCPUs (Intel Xeon).", "RPBE single points for the adatom's vibrations in the DFT code, 2 runs (65 atoms): 24 to 34 s each on one H100.", "r²SCAN+rVV10 single point of a clean slab, with the search for lower states, in the DFT code (64 atoms): 532 s on 16 vCPUs (Intel Xeon).", "r²SCAN+rVV10 states of a free atom in the DFT code (1 atoms): 610 s on 8 vCPUs (Intel Xeon).", "r²SCAN+rVV10 points that settle a minimum, and its search for lower states, in the DFT code, 2 runs (65 atoms): 35 to 41 s each on one H100.", "r²SCAN+rVV10 points that settle a saddle, and its search for lower states, in the DFT code (65 atoms): 70 s on one H100."]}